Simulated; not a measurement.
{"property": "XPS core-level shifts at a defect", "host": "monoclinic HfO₂", "formula": "HfO2", "space_group": "P2_1/c", "defect": "Ba on a site of Hf next to Ti on a site of Hf", "symbol": "Ba_Hf–Ti_Hf(-2)", "charge": -2, "series": ["Core-level shifts of Ba in monoclinic HfO₂", "Core-level shifts of Ti in monoclinic HfO₂", "Core-level shifts of the host's atoms around a guest on a site of Hf next to Ti on a site of Hf in monoclinic HfO₂"], "method": "Every value is calculated by DFT, and not measured, in the plane-wave PAW program VASP 6.6.1. The cell has 144 sites, on a lattice from r²SCAN in our DFT code, with one mean-value k-point, a cutoff of 410 eV and the PAW files Ba_sv, Hf_sv_GW, O and Ti_sv. The start is the lowest state of this charge in an earlier search of many sites, shapes and spins, in r²SCAN and HSE06. Its relaxation is in the meta-GGA r²SCAN, as a closed shell. That state's bonds, charges and core levels are used to choose at most three atoms, within 5.5 Å of the defect. On that structure, r²SCAN, the screened hybrid HSE06 and the GGA PBEsol give each one's binding energy as the difference of two total energies (ΔSCF), without and with a whole core hole. Its electron leaves the cell, the valence electrons relax, and the atoms and the other core electrons are held. The hole has no spin, and there is no spin–orbit coupling. Such an energy holds a constant of the PAW file, so only its shift is given, from a reference in the same supercell. Our own code aligns each cell with the perfect one by its far atoms' core levels, and takes out the potential of a charged defect's images, as Kumagai and Oba's point charges (Phys. Rev. B 89, 195205) in the crystal's calculated static permittivity. Bader charges are from critic2, with the smooth valence density summed in the whole density's basins, so they can differ from all-electron ones. The warm-ups start from neutral atoms' density, which in a charged cell draws a harmless warning from VASP's mixer (BRMIX).", "definitions": "A positive shift is to a higher binding energy. It's that between two peaks of one sample, with one Fermi level, in the limit of few defects. A defect that moves the Fermi level also moves all the peaks together, which isn't counted. A charged defect's own potential is counted, with no screening by free carriers or by a nearby defect of the other sign. The initial-state part is from the Kohn–Sham core level in the ground state, and the screening part is the rest, which is negative where the electrons screen the hole better than at the reference. The final state is the one that an SCF with a closed shell reached, and there are no satellites, widths or intensities. Few atoms lie beside a dilute defect, so a shift doesn't show that its peak could be seen. A small v is a vacancy.", "lab_check": "This method missed its lab check, whose mark was a mean miss of 25%. On 36 shifts of a host's atom with one or two known bonds changed, r²SCAN's mean miss was 0.63 eV, or 56% of the measured shifts' mean size (59% in HSE06 and 52% in PBEsol). Of the 34 that were measured at 0.3 eV or more, it gave 33 the right sign and 1 almost no shift, but it gave the smaller shift of Si–H in silicon the wrong sign. All are lines of O, C, Si, Ge or As, so no metal's line was checked, and none was measured at a lone defect in a bulk crystal. They are of the same bond at a surface, at an interface or in a film, where its strain, screening and charge differ. Our shift was too large in 13 of the 14 where our defect was charged (mostly O–H), and too small in 15 of the 22 where it was neutral. On 6 shifts between two forms of a guest, mostly in heavily doped or implanted samples, r²SCAN's mean miss was 2.55 eV (89%), with every sign right. Most of that miss is from two shifts in SiO₂ between forms of opposite charge, which it made about 2.5 times too large.", "known_error": "In our tests in r²SCAN, a cell about twice as large moved 35 shifts at 16 charged defects by a mean 0.02 eV (1.5% of their mean size) and at most 0.08, and 12 shifts at 6 neutral ones by a mean 0.04 eV (6%) and at most 0.15, at a deep defect in silicon. A cutoff of 600 eV with harder PAW files for the light elements moved 20 shifts by a mean 0.01 eV (0.7%). Like atoms' core levels in the perfect cells differ by up to 0.04 eV, and mostly by under 0.01, so a shift of under 0.1 eV means little. Searching 61 defects again, with three times the random moves, found a lower state at 7 of their 183 stable charges (4%).", "lines": [{"line": "Ba 3d", "atom": "Ba1", "which": "the defect's own Ba", "neighbours_in_r²SCAN": "8 O at 2.38 to 3.26 Å", "Bader_charge_in_r²SCAN_e": 1.57, "against": "the line of Ba_Hf(-2) in the same crystal", "shift_eV": {"r²SCAN": 0.4, "HSE06": 0.4, "PBEsol": 0.39}, "agreement_between_methods": "The three methods agree on the sign. They span 0.01 eV, or 3% of their mean size.", "parts_in_r²SCAN_eV": {"initial_state": 0.41, "screening": -0.01}, "alignment_and_images_included_in_r²SCAN_eV": -0.01, "reference_sites_in_r²SCAN": [{"neighbours": "7 O at 2.36 to 2.61 Å", "Bader_charge_e": 1.56}]}, {"line": "Ti 2p", "atom": "Ti2", "which": "the defect's own Ti", "neighbours_in_r²SCAN": "6 O at 1.76 to 2.16 Å", "Bader_charge_in_r²SCAN_e": 2.29, "against": "the line of Ti_Hf(0) in the same crystal", "shift_eV": {"r²SCAN": -0.81, "HSE06": -0.84, "PBEsol": -0.78}, "agreement_between_methods": "The three methods agree on the sign. They span 0.06 eV, or 7% of their mean size.", "parts_in_r²SCAN_eV": {"initial_state": -1.07, "screening": 0.26}, "alignment_and_images_included_in_r²SCAN_eV": -0.35, "reference_sites_in_r²SCAN": [{"neighbours": "7 O at 1.89 to 2.31 Å", "Bader_charge_e": 2.32}]}, {"line": "O 1s", "atom": "O3", "which": "the O whose bonds the defect changes most, or one of several such, which is on or near a site of its own, 1.8 Å from the nearest part of the defect", "neighbours_in_r²SCAN": "1 Ti at 1.76 Å, 1 Hf at 2.11 Å and 1 Ba at 2.43 Å", "Bader_charge_in_r²SCAN_e": -1.17, "against": "the line of O on the same kind of site in the perfect crystal", "shift_eV": {"r²SCAN": -0.52, "HSE06": -0.51, "PBEsol": -0.5}, "shift_from_the_mean_line_of_all_its_sites_eV": {"r²SCAN": -0.77, "HSE06": -0.77, "PBEsol": -0.74}, "agreement_between_methods": "The three methods agree on the sign. They span 0.02 eV, or 4% of their mean size.", "parts_in_r²SCAN_eV": {"initial_state": -0.21, "screening": -0.31}, "alignment_and_images_included_in_r²SCAN_eV": -0.39, "reference_sites_in_r²SCAN": [{"share": 0.5, "neighbours": "4 Hf at 2.14 to 2.25 Å", "Bader_charge_e": -1.35, "shift_from_the_mean_eV": 0.24}, {"is_this_atom's": true, "share": 0.5, "neighbours": "3 Hf at 2.04 to 2.14 Å", "Bader_charge_e": -1.29, "shift_from_the_mean_eV": -0.24}]}], "structure_in_r²SCAN": {"shape": "One Ba lies 0.39 Å from a 7-fold site of Hf, with 8 O at 2.38 to 3.26 Å. One Ti lies on a 7-fold site of Hf, with 6 O at 1.76 to 2.16 Å. Those two atoms are 3.63 Å apart.", "largest_force_eV_per_Å": 0.04, "triplet_above_the_closed_shell_at_this_structure_and_k_point_eV": 3.75, "nearest_and_most_shifted_atoms": {"columns": "atom, x, y and z (Å from the defect's middle), Bader charge (e), and initial-state shift (eV; Ba 3d, Hf 4f, O 1s and Ti 2p) from its own site in the perfect crystal, or for one of the defect's own atoms from its reference", "rows": ["Ba1 1.272 1.274 -0.229 +1.57 +0.41", "Ti2 -1.272 -1.274 0.229 +2.29 -1.07", "O3 -0.721 0.014 -0.828 -1.17 -0.21", "O4 0.365 -2.212 0.400 -1.26 +0.09", "O5 -0.526 -0.421 1.902 -1.29 +0.01", "O6 -2.016 -2.454 -1.282 -1.34 -0.30", "O7 -2.429 -2.673 1.288 -1.34 -0.18", "O8 -2.869 -0.044 1.010 -1.35 -0.34", "O9 0.396 3.396 0.379 -1.28 -1.04", "O10 2.420 -0.218 1.285 -1.33 -0.73", "O11 0.667 2.164 -2.517 -1.29 -0.93", "O12 2.819 -0.232 -1.634 -1.33 -0.64", "O13 2.781 2.644 1.433 -1.35 -0.79", "O14 3.220 2.679 -1.456 -1.35 -0.82", "O15 -2.834 0.169 -1.872 -1.29 -1.25", "Hf16 1.172 -1.555 2.295 +2.63 -0.38", "O17 4.688 -0.354 1.948 -1.29 -0.59"]}, "references": {"Ba_Hf(-2)": "One Ba lies on a 7-fold site of Hf, with 7 O at 2.36 to 2.61 Å.", "Ti_Hf(0)": "One Ti lies on a 7-fold site of Hf, with 7 O at 1.89 to 2.31 Å."}, "primitive_cell_Å": ["5.1136 0.0000 -0.0068", "0.0000 5.1816 0.0000", "-0.8647 0.0000 5.2237"], "supercell_matrix": [[-1, 2, -1], [1, 2, 1], [2, -1, -1]], "nearest_image_Å": 12.4}, "run_times": ["r²SCAN relaxation in VASP, with core levels and a triplet's single point, 3 runs (144 atoms): 769 to 2,510 s each on 16 vCPUs (AMD EPYC, Intel Xeon).", "r²SCAN relaxation of the perfect cell in VASP, with core levels and Bader charges (144 atoms): 341 s on 16 vCPUs (AMD EPYC).", "r²SCAN single point in VASP, and its Bader charges in critic2, 4 runs (144 atoms): 244 to 400 s each on 16 vCPUs (AMD EPYC).", "r²SCAN single points without a core hole and with each, in VASP, from a semilocal warm-up, 4 runs (144 atoms): 468 to 2,593 s each on 16 vCPUs (AMD EPYC, Intel Xeon).", "HSE06 single point without a core hole, in VASP, from a semilocal warm-up, 4 runs (144 atoms): 1,096 to 2,131 s each on 16 vCPUs (AMD EPYC, Intel Xeon).", "HSE06 single point with a core hole, in VASP, from a semilocal warm-up, 7 runs (144 atoms): 1,223 to 13,881 s each on 16 vCPUs (AMD EPYC, Intel Xeon).", "PBEsol single points without a core hole and with each, in VASP, from a semilocal warm-up, 4 runs (144 atoms): 282 to 947 s each on 16 vCPUs (AMD EPYC, Intel Xeon).", "PBEsol single point without a core hole, in VASP, from a semilocal warm-up (144 atoms): 222 s on 16 vCPUs (AMD EPYC)."]}